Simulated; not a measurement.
{"material": "Cmcm HfSi₂(021) on Fm-3m CoSi₂(110)", "family": "joints between two conductors", "design": {"substrate": "CoSi2", "film": "HfSi2", "fit": 1}, "method": "One abrupt interface between two stoichiometric slabs in vacuum, at 0 K, with the film strained to the substrate. Indices are on the axes of each space group's standard setting. Each crystal was relaxed beforehand in r²SCAN+rVV10 in VASP. The learned potential PET-MAD ranked its faces and endings, and with D3 chose the arrangement, and but for magnetic metals and some other magnets set the film's thinning and inner displacements and each slab's far face, which DFT holds as they are. r²SCAN+rVV10 in our DFT code (PAW, 480 eV, dipole correction) relaxed up to 6 Å on each side of the interface, and the same atoms of each slab alone, for up to three pairs of endings. The values are those of the pair with the highest work of separation less the cost of its two cuts, which is the potential's less what the bare slabs gain in DFT.", "check_against_measurements": {"summary": "The works were compared with published values for 30 pairs. The 6 pairs of solid elements, whose values rest on estimated surface energies, were 0.27 J/m² off (root mean square), but the 24 of a metal on a carbide, nitride or boride, mostly measured as liquid drops and then raised by 28% (the median by which the solid metals' calculated surface energies exceed their liquids' measured surface tensions), were 1.3 J/m² too high on average, and their differences hardly beat predicting none (1.15 against 1.26 J/m²). The work functions of 41 faces, nearly all of elements, were 0.31 eV off, and 0.11 eV too low on average. Works between other compounds, and the distance, are unchecked. About a fifth of the library was added after this comparison: most of its magnets, ordered alloys and semimetals, every crystal of over 24 atoms, and those with Pr, Nd or a noble gas.", "properties": {"work of separation": {"bar": "missed, with an error in a change of 1.18 J/m², against a bar of 0.45 and 1.44 for predicting no change", "least_change_taken_as_resolved": "1.45 J/m²"}, "contact potential": {"bar": "missed, with an error in a change of 0.41 eV, against a bar of 0.30 and 0.82 for predicting no change", "least_change_taken_as_resolved": "0.45 eV"}}}, "warnings": ["Nothing tests how far the two crystals would react in time, or whether this interface could be grown. Other faces, endings or oxygen contents can give very different values."], "substrate": {"formula": "CoSi2", "space_group": "Fm-3m", "lattice_lengths_A": [5.308, 5.308, 5.308], "face": "(110)", "cells_in_the_ending": 1, "outer_planes_before_relaxing": "CoSi₂, CoSi₂ at 1.9 Å", "on_the_relaxed_bare_face": "each element's outermost atom lies at a depth of 0.0 Å for Co and 0.1 Å for Si", "bare_work_function_eV": 5.02}, "film": {"formula": "HfSi2", "space_group": "Cmcm", "lattice_lengths_A": [3.649, 14.542, 3.638], "face": "(021)", "cells_in_the_ending": 1, "outer_planes_before_relaxing": "Si, Si at 0.3 Å, Hf₂ at 1.2 Å, Si at 2.0 Å", "on_the_relaxed_bare_face": "each element's outermost atom lies at a depth of 0.0 Å for Si and 1.0 Å for Hf", "note": "The lattice lengths are the unstrained crystal's, and the bare levels the strained film's.", "bare_work_function_eV": 4.9}, "fit": "2 cells of HfSi₂(021) on 3 of CoSi₂(110), with [100] along [1-10], in 59.8 Å² and 111 atoms; the film is strained by +2.8% and −2.1% in the plane and −0.5% along its normal", "values": {"work_of_separation_J_per_m2": 2.9, "shortest_distance_across_A": 2.15, "contact_potential_eV": -0.12}, "standard_errors": {}, "definitions": {"work_of_separation_J_per_m2": "The energy to part the interface into two relaxed slabs, with the film still strained.", "shortest_distance_across_A": "The shortest distance between an atom of the substrate and one of the film.", "contact_potential_eV": "The film's work function less the substrate's, on the bare faces that join."}, "search": ["the learned potential PET-MAD, with D3's dispersion, relaxed 32 placings, and has a work of separation of 3.04 J/m² for this one", "CoSi₂ ends, before relaxing and in one cell of its face, in CoSi₂, CoSi₂ at 1.9 Å", "HfSi₂ ends, before relaxing and in one cell of its face, in Si, Si at 0.3 Å, Hf₂ at 1.2 Å, Si at 2.0 Å"], "other_endings": [], "bonding": "shortest distance across 2.15 Å (Si–Co, the film's atom first); contacts within 1.17 times their covalent radii and 0.7 Å of both atoms' shortest: Si–Co 6.7 per nm² at 2.15–2.37 Å, Si–Si 10.0 per nm² at 2.21–2.53 Å, Hf–Si 8.4 per nm² at 2.78–3.22 Å, Hf–Co 1.7 per nm² at 2.92 Å", "structure": {"cell_A": [[3.753, 0.0, 0.0], [0.0, 15.924, 0.0], [0.0, 0.0, 38.4]], "symbols": "Co Si Si Co Si Si Co Si Si Co Si Si Co Si Si Co Si Si Co Si Si Co Si Si Co Si Si Co Si Si Co Si Si Co Si Si Co Si Si Co Si Si Co Si Si Co Si Si Co Si Si Co Si Si Co Si Si Co Si Si Co Si Si Si Si Hf Hf Si Si Si Si Hf Hf Si Si Si Si Hf Hf Si Si Si Si Hf Hf Si Si Si Si Hf Hf Si Si Si Si Hf Hf Si Si Si Si Hf Hf Si Si Si Si Hf Hf Si Si", "substrate_atoms": 63, "positions_from_the_learned_potential_A": [[3.75, 0.0, 6.84], [1.87, 1.28, 6.91], [1.87, 4.03, 6.9], [1.88, 2.66, 8.71], [3.75, 3.99, 8.68], [0.0, 1.32, 8.68], [3.75, 0.0, 10.55], [1.88, 1.33, 10.58], [1.88, 3.99, 10.58], [1.88, 2.65, 12.43], [0.0, 3.98, 12.43], [0.0, 1.33, 12.43], [3.75, 15.85, 14.32], [1.88, 1.22, 14.2], [1.88, 4.08, 14.2], [1.88, 2.65, 15.92], [0.0, 3.95, 16.01], [0.0, 1.33, 16.06], [0.0, 0.24, 18.24], [1.88, 1.58, 17.74], [1.88, 3.93, 17.91], [3.75, 5.31, 6.84], [1.87, 6.59, 6.91], [1.87, 9.34, 6.9], [1.88, 7.96, 8.71], [3.75, 9.3, 8.68], [0.0, 6.63, 8.68], [3.75, 5.31, 10.55], [1.88, 6.63, 10.58], [1.88, 9.29, 10.58], [1.88, 7.96, 12.43], [0.0, 9.29, 12.43], [0.0, 6.63, 12.43], [3.75, 5.37, 14.26], [1.88, 6.66, 14.31], [1.88, 9.28, 14.33], [1.87, 7.91, 16.24], [3.75, 9.27, 16.17], [0.0, 6.58, 16.21], [0.0, 5.09, 17.94], [1.88, 6.5, 18.11], [1.88, 9.22, 17.98], [3.75, 10.62, 6.84], [1.87, 11.89, 6.91], [1.87, 14.65, 6.9], [1.88, 13.27, 8.71], [3.75, 14.61, 8.68], [0.0, 11.94, 8.68], [3.75, 10.62, 10.55], [1.88, 11.94, 10.58], [1.88, 14.6, 10.58], [1.88, 13.27, 12.43], [0.0, 14.6, 12.43], [0.0, 11.94, 12.43], [3.75, 10.62, 14.35], [1.88, 11.95, 14.34], [1.88, 14.54, 14.33], [1.88, 13.29, 16.3], [0.0, 14.64, 16.26], [0.0, 11.91, 16.26], [3.75, 10.5, 18.18], [1.88, 11.89, 18.07], [1.88, 14.61, 18.1], [1.87, 12.0, 31.56], [1.87, 15.68, 31.11], [3.75, 10.33, 30.47], [3.75, 13.7, 30.27], [3.75, 0.48, 29.64], [1.87, 11.81, 29.24], [1.87, 14.02, 28.35], [3.75, 9.3, 27.92], [3.75, 11.95, 27.28], [3.75, 15.4, 27.0], [1.87, 10.12, 26.35], [1.87, 13.39, 26.0], [1.87, 15.58, 25.08], [3.75, 10.9, 24.72], [3.75, 13.56, 24.07], [1.87, 9.05, 23.82], [1.87, 11.71, 23.16], [1.87, 15.07, 22.8], [3.75, 9.28, 21.92], [3.75, 12.47, 21.52], [3.75, 15.13, 20.97], [1.87, 10.65, 20.57], [1.87, 13.29, 20.14], [1.87, 0.54, 19.68], [3.75, 4.04, 31.56], [3.75, 7.71, 31.11], [1.87, 2.36, 30.47], [1.87, 5.74, 30.27], [1.87, 8.44, 29.64], [3.75, 3.85, 29.24], [3.75, 6.05, 28.35], [1.87, 1.34, 27.92], [1.87, 3.99, 27.28], [1.87, 7.44, 27.0], [3.74, 2.16, 26.35], [3.75, 5.43, 26.0], [3.75, 7.62, 25.08], [1.87, 2.94, 24.69], [1.87, 5.58, 24.02], [3.75, 1.1, 23.77], [3.75, 3.74, 23.02], [3.75, 7.05, 22.77], [1.87, 1.43, 21.82], [1.87, 4.54, 21.4], [1.87, 7.31, 20.9], [3.74, 2.73, 20.22], [3.75, 5.51, 20.06], [3.75, 8.8, 19.62]], "relaxed_positions_A": [[3.75, 0.0, 6.84], [1.87, 1.28, 6.91], [1.87, 4.03, 6.9], [1.88, 2.66, 8.71], [3.75, 3.99, 8.68], [0.0, 1.32, 8.68], [3.75, 0.0, 10.55], [1.88, 1.33, 10.58], [1.88, 3.99, 10.58], [1.88, 2.65, 12.43], [0.0, 3.98, 12.43], [0.0, 1.33, 12.43], [3.75, 15.86, 14.34], [1.88, 1.25, 14.22], [1.88, 4.05, 14.23], [1.88, 2.65, 15.99], [-0.0, 3.95, 16.04], [-0.0, 1.31, 16.1], [-0.0, 0.23, 18.32], [1.88, 1.53, 17.77], [1.88, 3.91, 17.95], [3.75, 5.31, 6.84], [1.87, 6.59, 6.91], [1.87, 9.34, 6.9], [1.88, 7.96, 8.71], [3.75, 9.3, 8.68], [0.0, 6.63, 8.68], [3.75, 5.31, 10.55], [1.88, 6.63, 10.58], [1.88, 9.29, 10.58], [1.88, 7.96, 12.43], [0.0, 9.29, 12.43], [0.0, 6.63, 12.43], [3.75, 5.35, 14.27], [1.88, 6.65, 14.32], [1.88, 9.27, 14.34], [1.88, 7.9, 16.26], [3.75, 9.27, 16.19], [-0.0, 6.56, 16.23], [-0.0, 5.09, 18.01], [1.88, 6.49, 18.13], [1.88, 9.18, 18.03], [3.75, 10.62, 6.84], [1.87, 11.89, 6.91], [1.87, 14.65, 6.9], [1.88, 13.27, 8.71], [3.75, 14.61, 8.68], [0.0, 11.94, 8.68], [3.75, 10.62, 10.55], [1.88, 11.94, 10.58], [1.88, 14.6, 10.58], [1.88, 13.27, 12.43], [0.0, 14.6, 12.43], [0.0, 11.94, 12.43], [3.75, 10.62, 14.35], [1.88, 11.95, 14.35], [1.88, 14.54, 14.34], [1.88, 13.27, 16.31], [-0.0, 14.63, 16.27], [-0.0, 11.89, 16.27], [3.75, 10.48, 18.21], [1.88, 11.86, 18.1], [1.88, 14.6, 18.1], [1.88, 12.09, 31.67], [1.87, 15.76, 31.22], [3.75, 10.41, 30.58], [3.75, 13.79, 30.38], [3.75, 0.56, 29.75], [1.88, 11.9, 29.35], [1.87, 14.1, 28.46], [3.75, 9.38, 28.03], [3.75, 12.04, 27.39], [3.75, 15.49, 27.11], [1.87, 10.2, 26.46], [1.88, 13.47, 26.11], [1.88, 15.66, 25.19], [3.75, 10.98, 24.83], [3.75, 13.63, 24.16], [1.87, 9.12, 23.92], [1.87, 11.78, 23.23], [1.87, 15.12, 22.91], [3.75, 9.35, 21.99], [3.75, 12.53, 21.57], [3.75, 15.18, 21.08], [1.87, 10.71, 20.63], [1.87, 13.34, 20.16], [1.88, 0.54, 19.74], [3.75, 4.12, 31.67], [3.75, 7.8, 31.22], [1.87, 2.45, 30.58], [1.87, 5.82, 30.38], [1.87, 8.52, 29.75], [3.75, 3.94, 29.35], [3.75, 6.14, 28.46], [1.88, 1.42, 28.03], [1.87, 4.07, 27.39], [1.88, 7.52, 27.11], [3.75, 2.24, 26.46], [3.75, 5.51, 26.11], [3.75, 7.7, 25.19], [1.87, 3.01, 24.8], [1.87, 5.66, 24.12], [3.75, 1.18, 23.85], [3.75, 3.81, 23.12], [3.75, 7.12, 22.88], [1.87, 1.47, 21.89], [1.87, 4.62, 21.47], [1.87, 7.37, 20.99], [3.75, 2.81, 20.33], [3.75, 5.6, 20.09], [3.75, 8.83, 19.68]], "largest_force_eV_per_A": 0.061}, "run_times": ["structure search with the learned potential PET-MAD and D3 (111 atoms): 181 s on 16 vCPUs (AMD EPYC).", "r²SCAN+rVV10 relaxation of a slab in our DFT code, 3 runs (48 to 111 atoms): 52 to 242 s each on 16 vCPUs (AMD EPYC).", "r²SCAN+rVV10 single point of a slab in our DFT code, 3 runs (48 to 111 atoms): 37 to 240 s each on 16 vCPUs (AMD EPYC)."]}